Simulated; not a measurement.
{"material": "amorphous SiO₂/largely crystalline HfO₂ with an oxide layer of 50% Ce and 50% Dy", "family": "dipole layers between amorphous silica and largely crystalline hafnia", "design": {"dopant": "Ce", "codopant": "Dy", "share": 50}, "added_cations_1e14_per_cm2": {"Ce": 3.63, "Dy": 3.63}, "method": "Learned potentials made this structure. NEP89 quenched the two films, and PET-MAD relaxed them, and then, with every mass set to 25 u, melted the middle of the stack at 5000 K, held it at 3200 K for 4.5 ps, cooled it to 1400 K in 9 ps and then to 100 K, and relaxed it. r²SCAN in our DFT code at 500 eV (PAW, Γ point, dipole correction) then relaxed it for up to 12 steps, towards 0.12 eV/Å. Atoms tagged 0 stayed where the potentials put them, and those tagged 2 moved as one body. The undoped stacks' and crystalline oxides' values were calculated beforehand in our DFT code, with the same PAW files. A threshold shift is the vacuum step of a blank, which is the same stack with a layer of HfO₂, less this stack's. The learned potential is poor for open 4f shells, so it melted Y in place of Dy, and only the DFT relaxation tells the two apart. There Dy is trivalent, with its 4f electrons held in the core, so their levels are left out of the gap.", "check_against_measurements": "This method missed its check: for six elements, differences between mean shifts were 0.32 V off, where 0.25 was allowed and predicting no change gives 0.44. That supports a large change's direction, and not its size. The other quantities are unchecked. No measured shift was compared for Ce. Measured with Dy alone, in other stacks: about −0.25 V from a 1 nm cap, of which an unknown share reached the interface (Van Elshocht et al., Journal of Vacuum Science and Technology B 27, 209, 2009).", "limits": "There is no silicon channel, gate metal or fixed charge, and the layer was put at the interface by hand. The potentials have no explicit long-range electrostatics. PET-MAD's energies favour large dipoles more than r²SCAN's do, so it probably exaggerates differences between layers. The slab's free faces can set its gap. The melt's height is fixed by an assumed volume for each oxide, which the added thickness mostly repeats.", "note": "This is one small glass. Its step scatters from glass to glass by 0.6 to 1.2 V, depending on the layer, so only the mean of many is a prediction. A state's shares are as our DFT code divides it among the atoms, and another division would give other shares.", "caution": "Some of these results are doubtful; see the notes after them.", "zero_of_the_shifts": "The blank only adds HfO₂ to HfO₂, which should shift nothing, yet its vacuum step lies 0.26 ± 0.05 V from that of the stack with no layer, for an unknown cause. So the zero of these shifts is unsure by about that much, and those from the blank were mostly more negative than the measured ones.", "threshold_shift_of_all_cells_V": {"mean": -0.493, "standard_error": 0.064, "cells": 121, "mean_from_the_stack_with_no_layer": -0.224}, "r2SCAN": {"vacuum_step_hafnia_less_silica_eV": -0.605, "slab_gap_eV": 1.035, "highest_filled_state_shares": {"O": 0.95, "Si": 0.0, "Hf": 0.05, "Ce": 0.0, "Dy": 0.01}, "lowest_empty_state_shares": {"O": 0.04, "Si": 0.0, "Hf": 0.0, "Ce": 0.96, "Dy": 0.0}, "threshold_shift_V": -0.954, "largest_force_left_eV_per_angstrom": 0.063, "dopants": {"Ce": {"effective_coordination_number": 4.01, "oxygen_bond_angstrom": 2.186, "share_of_its_oxygens_on_Si": 0.19, "share_of_its_oxygens_on_Hf": 0.69}, "Dy": {"effective_coordination_number": 5.45, "oxygen_bond_angstrom": 2.275, "share_of_its_oxygens_on_Si": 0.47, "share_of_its_oxygens_on_Hf": 0.58}}, "Si_O_Si_bridges": 42, "oxygens_on_one_Si": 12, "O_O_bonds": 0}, "structure_from_the_learned_potentials": {"cell_angstrom": [10.5, 10.5, 29.0], "elements": "O O Si O O O O Si Si O O Si O O O Si O O Si Si Si O O Si O O O Si O O Si Si O O O O O Si Si O O O Si Si O O Si O O Si O O O O O O O O O Si O Si Si O O O O Si Si O O Si O Hf O Hf O Hf Hf O O Hf Hf O O O O Hf O O O O O O O Hf O Hf O Hf O Hf O O Hf O O Hf O O O Hf O Hf O O O O O Hf O O O Hf O O O O Hf Hf O Hf Hf Hf O O O Hf O O O O O Hf O Ce O Dy O Dy Ce O O O Dy Ce O O O O Dy Ce O O O O", "tags": "0111010001010011100100100000110011000100101011101110101000011010111101111122111211212222112221121111121221112222222211111211121212211212222112221111111111111111111111", "positions_angstrom": [[2.293, 9.936, 7.002], [10.21, 0.25, 11.145], [7.254, 0.972, 11.642], [3.023, 4.868, 10.863], [10.026, 10.475, 7.207], [8.872, 5.983, 11.642], [7.614, 9.796, 5.898], [3.198, 8.731, 6.408], [0.568, 2.601, 8.475], [4.751, 0.177, 10.006], [9.346, 1.275, 5.11], [8.05, 1.62, 16.706], [1.461, 1.271, 8.483], [9.196, 4.045, 5.242], [6.086, 2.049, 11.191], [6.697, 6.784, 9.412], [8.648, 2.916, 17.492], [6.15, 9.936, 8.054], [1.002, 10.329, 7.902], [7.295, 5.784, 11.999], [3.392, 6.002, 7.284], [3.493, 7.612, 7.561], [6.685, 7.11, 12.75], [0.441, 7.893, 5.608], [5.853, 1.203, 6.092], [0.282, 7.858, 7.249], [1.754, 5.787, 7.35], [6.083, 5.442, 6.55], [8.262, 7.257, 9.454], [7.248, 10.274, 10.527], [0.398, 6.431, 8.06], [9.341, 2.633, 6.031], [6.502, 5.661, 10.567], [3.82, 2.655, 9.871], [2.081, 8.043, 5.336], [0.166, 2.857, 6.933], [4.703, 9.292, 5.926], [3.064, 4.035, 9.5], [6.062, 10.117, 6.438], [10.09, 9.16, 5.026], [1.806, 9.393, 11.908], [6.029, 2.026, 8.553], [2.869, 5.406, 12.386], [9.2, 10.286, 5.802], [0.956, 9.404, 9.259], [1.569, 3.761, 8.987], [0.621, 9.441, 10.848], [9.614, 5.577, 7.464], [2.856, 3.291, 16.168], [5.14, 1.767, 9.883], [10.032, 2.505, 9.746], [6.267, 6.156, 7.992], [8.521, 9.617, 14.984], [4.55, 5.86, 6.083], [4.781, 1.75, 13.864], [10.116, 6.56, 5.096], [7.469, 5.895, 5.776], [5.995, 3.833, 6.553], [8.076, 2.392, 7.011], [5.996, 9.689, 9.625], [8.58, 1.936, 11.837], [9.087, 5.544, 5.887], [10.128, 1.865, 11.257], [3.85, 4.76, 8.254], [10.02, 8.292, 11.233], [4.057, 6.565, 12.537], [5.815, 8.099, 9.826], [9.481, 6.975, 10.519], [6.465, 2.39, 7.035], [7.08, 4.502, 12.918], [0.255, 6.425, 9.645], [5.245, 7.124, 13.514], [8.119, 5.404, 18.533], [0.973, 8.546, 19.734], [4.618, 0.536, 21.964], [8.11, 1.797, 23.543], [4.728, 3.141, 18.688], [1.009, 5.272, 19.659], [3.931, 5.188, 15.786], [6.356, 2.948, 23.972], [8.449, 0.312, 17.612], [4.726, 5.142, 19.514], [9.856, 4.383, 22.441], [9.48, 1.824, 19.894], [4.618, 5.785, 21.959], [9.863, 0.507, 23.917], [1.107, 0.541, 21.96], [4.612, 7.045, 23.54], [3.07, 8.67, 17.126], [2.612, 9.547, 20.292], [9.866, 8.198, 23.97], [8.114, 8.513, 22.157], [4.615, 8.512, 22.152], [2.917, 4.792, 20.327], [5.809, 6.967, 19.573], [4.611, 1.797, 23.543], [6.495, 4.443, 20.346], [4.884, 1.371, 20.004], [0.521, 8.903, 17.761], [8.035, 6.673, 19.925], [1.084, 9.333, 14.946], [1.108, 1.798, 23.542], [0.859, 5.217, 17.568], [1.107, 3.265, 22.151], [1.11, 7.048, 23.537], [3.0, 1.854, 20.391], [8.636, 1.87, 15.188], [8.219, 3.471, 19.451], [6.367, 0.507, 23.915], [4.61, 3.259, 22.148], [2.86, 5.756, 23.902], [9.863, 9.635, 22.444], [8.106, 5.791, 21.96], [2.859, 4.378, 22.438], [8.108, 3.264, 22.152], [1.102, 5.788, 21.957], [6.212, 9.996, 20.275], [2.008, 6.984, 18.98], [4.249, 5.726, 17.648], [1.941, 10.238, 16.556], [3.599, 0.643, 15.78], [2.86, 8.195, 23.968], [8.035, 8.516, 18.988], [1.348, 7.08, 16.954], [9.711, 4.482, 20.411], [6.361, 5.756, 23.916], [1.332, 1.008, 18.006], [6.36, 8.197, 23.974], [4.526, 2.189, 16.93], [6.366, 9.631, 22.446], [8.118, 0.54, 21.962], [1.138, 1.476, 19.97], [8.161, 0.19, 19.727], [6.359, 4.382, 22.443], [4.658, 8.61, 13.833], [9.858, 2.949, 23.97], [2.86, 0.506, 23.911], [8.112, 7.045, 23.544], [2.859, 2.947, 23.968], [10.099, 7.001, 19.994], [9.999, 9.848, 20.347], [1.113, 8.515, 22.146], [9.857, 5.757, 23.912], [2.864, 9.631, 22.443], [6.913, 1.873, 19.645], [9.892, 0.354, 14.093], [1.549, 6.257, 12.623], [2.297, 8.053, 13.525], [7.019, 0.491, 13.164], [2.599, 2.243, 14.027], [4.951, 8.663, 18.428], [6.174, 8.859, 16.714], [5.404, 3.685, 15.793], [4.57, 0.492, 18.27], [5.733, 10.159, 14.892], [6.475, 2.854, 14.059], [9.957, 7.105, 16.193], [0.917, 1.436, 15.32], [1.071, 3.287, 19.137], [2.456, 6.537, 15.382], [0.696, 3.05, 17.06], [8.63, 8.457, 16.866], [6.441, 1.429, 16.324], [0.665, 2.213, 12.456], [5.332, 6.234, 14.837], [3.198, 4.292, 13.543]]}, "structure_after_r2SCAN": {"cell_angstrom": [10.5, 10.5, 29.0], "elements": "O O Si O O O O Si Si O O Si O O O Si O O Si Si Si O O Si O O O Si O O Si Si O O O O O Si Si O O O Si Si O O Si O O Si O O O O O O O O O Si O Si Si O O O O Si Si O O Si O Hf O Hf O Hf Hf O O Hf Hf O O O O Hf O O O O O O O Hf O Hf O Hf O Hf O O Hf O O Hf O O O Hf O Hf O O O O O Hf O O O Hf O O O O Hf Hf O Hf Hf Hf O O O Hf O O O O O Hf O Ce O Dy O Dy Ce O O O Dy Ce O O O O Dy Ce O O O O", "tags": "0111010001010011100100100000110011000100101011101110101000011010111101111122111211212222112221121111121221112222222211111211121212211212222112221111111111111111111111", "positions_angstrom": [[2.293, 9.936, 7.002], [10.105, 0.323, 10.958], [7.103, 1.019, 11.615], [2.978, 4.857, 10.79], [10.026, 10.475, 7.207], [8.823, 6.124, 11.691], [7.614, 9.796, 5.898], [3.198, 8.731, 6.408], [0.568, 2.601, 8.475], [4.694, 0.179, 9.97], [9.346, 1.275, 5.11], [7.613, 1.695, 16.47], [1.461, 1.271, 8.483], [9.196, 4.045, 5.242], [5.994, 2.126, 11.13], [6.691, 6.811, 9.402], [8.14, 3.03, 17.226], [6.15, 9.936, 8.054], [1.002, 10.329, 7.902], [7.243, 5.891, 12.01], [3.392, 6.002, 7.284], [3.493, 7.612, 7.561], [6.547, 7.196, 12.73], [0.441, 7.893, 5.608], [5.853, 1.203, 6.092], [0.282, 7.858, 7.249], [1.754, 5.787, 7.35], [6.083, 5.442, 6.55], [8.246, 7.321, 9.454], [7.166, 10.297, 10.536], [0.398, 6.431, 8.06], [9.341, 2.633, 6.031], [6.504, 5.698, 10.561], [3.737, 2.618, 9.788], [2.081, 8.043, 5.336], [0.166, 2.857, 6.933], [4.703, 9.292, 5.926], [3.03, 4.021, 9.45], [6.062, 10.117, 6.438], [10.09, 9.16, 5.026], [1.745, 9.645, 11.854], [6.029, 2.026, 8.553], [2.715, 5.525, 12.223], [9.2, 10.286, 5.802], [0.966, 9.386, 9.228], [1.528, 3.781, 8.966], [0.578, 9.547, 10.787], [9.614, 5.577, 7.464], [2.41, 3.399, 15.923], [5.073, 1.768, 9.826], [9.922, 2.567, 9.643], [6.267, 6.156, 7.992], [8.331, 9.652, 14.821], [4.55, 5.86, 6.083], [4.462, 1.902, 13.565], [10.116, 6.56, 5.096], [7.469, 5.895, 5.776], [5.995, 3.833, 6.553], [8.076, 2.392, 7.011], [5.943, 9.688, 9.615], [8.474, 1.912, 11.803], [9.087, 5.544, 5.887], [9.993, 1.922, 11.138], [3.85, 4.76, 8.254], [10.019, 8.377, 11.221], [3.945, 6.618, 12.332], [5.767, 8.101, 9.803], [9.468, 7.045, 10.526], [6.465, 2.39, 7.035], [7.032, 4.601, 12.92], [0.22, 6.455, 9.643], [5.045, 7.212, 13.371], [7.452, 5.532, 18.159], [0.362, 8.693, 19.452], [3.946, 0.7, 21.662], [7.438, 1.962, 23.241], [4.12, 3.292, 18.443], [0.359, 5.417, 19.341], [3.498, 5.302, 15.524], [5.684, 3.113, 23.67], [7.958, 0.394, 17.38], [4.065, 5.271, 19.26], [9.184, 4.548, 22.138], [8.826, 1.964, 19.646], [3.945, 5.95, 21.656], [9.191, 0.671, 23.615], [0.434, 0.705, 21.657], [3.94, 7.209, 23.238], [2.658, 8.79, 16.892], [1.927, 9.794, 20.004], [9.193, 8.363, 23.668], [7.441, 8.678, 21.854], [3.942, 8.677, 21.849], [2.243, 4.918, 20.029], [5.188, 7.081, 19.321], [3.938, 1.962, 23.241], [5.877, 4.613, 20.041], [4.214, 1.526, 19.723], [0.067, 9.072, 17.466], [7.392, 6.72, 19.622], [0.78, 9.421, 14.736], [0.435, 1.963, 23.239], [0.42, 5.344, 17.247], [0.434, 3.429, 21.848], [0.437, 7.213, 23.234], [2.347, 2.053, 20.093], [8.283, 1.913, 14.992], [7.587, 3.595, 19.141], [5.694, 0.672, 23.612], [3.937, 3.424, 21.846], [2.187, 5.92, 23.6], [9.19, 9.8, 22.141], [7.433, 5.955, 21.657], [2.186, 4.543, 22.135], [7.435, 3.428, 21.85], [0.429, 5.953, 21.654], [5.536, 10.152, 19.962], [1.432, 7.137, 18.757], [3.656, 5.864, 17.399], [1.548, 10.372, 16.367], [3.194, 0.78, 15.444], [2.188, 8.36, 23.666], [7.28, 8.612, 18.706], [0.936, 7.221, 16.701], [9.005, 4.702, 20.1], [5.688, 5.92, 23.614], [0.804, 1.183, 17.713], [5.688, 8.362, 23.671], [4.046, 2.337, 16.693], [5.693, 9.795, 22.143], [7.446, 0.705, 21.659], [0.506, 1.614, 19.68], [7.526, 0.337, 19.459], [5.686, 4.547, 22.14], [4.394, 8.687, 13.606], [9.185, 3.114, 23.668], [2.188, 0.671, 23.608], [7.439, 7.21, 23.242], [2.187, 3.112, 23.666], [9.449, 7.15, 19.544], [9.34, 9.969, 20.029], [0.44, 8.68, 21.844], [9.184, 5.921, 23.61], [2.191, 9.796, 22.141], [6.272, 2.009, 19.297], [9.602, 0.381, 13.919], [1.413, 6.418, 12.345], [2.101, 8.169, 13.383], [6.752, 0.577, 13.112], [2.272, 2.351, 13.806], [4.598, 8.8, 18.153], [5.771, 9.036, 16.383], [4.982, 3.804, 15.582], [3.93, 0.651, 17.971], [5.22, 10.351, 14.665], [6.152, 2.988, 13.934], [9.543, 7.221, 15.951], [0.542, 1.523, 15.063], [0.343, 3.429, 18.851], [2.064, 6.671, 15.134], [0.188, 3.188, 16.755], [8.151, 8.482, 16.665], [6.002, 1.572, 16.082], [0.548, 2.341, 12.271], [4.994, 6.347, 14.709], [2.926, 4.448, 13.438]]}, "notes_on_the_results": {"known_limit": "Where our DFT code holds a lanthanide's 4f shell in the core, it uses pslibrary's PAW files with an added f projector. That projector was set by agreement with VASP, so a repeat in VASP isn't wholly independent. "}, "run_times": ["melt and quench of 2 cells with the learned potential PET-MAD, 64 runs (166 atoms): 2,069 to 6,482 s each on 4 vCPUs (AMD EPYC, Intel Xeon).", "r²SCAN relaxation in our DFT code, 128 runs (166 atoms): 449 to 12,205 s each on 16 vCPUs (AMD EPYC, Intel Xeon).", "HSE06 single point in our DFT code, 3 runs (166 atoms): 586 to 864 s each on 16 vCPUs (AMD EPYC, Intel Xeon)."]}